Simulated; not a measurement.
{"formula": "Ti3NbFe", "space_group": "C2/m", "property": "relaxed structure and formation energy", "method": {"name": "r²SCAN", "program": "dft", "known_error": "On magnetic metals in our tests, it missed measured formation enthalpies by 0.08 eV per atom and volumes by 2% on average. Its competing phases and elements may have used any of our builds. Put on one zero, their energies agreed within 0.13 meV per atom in nine of ten, but about one magnetic run in fifty ended in another state."}, "notes": ["A learned potential took the relaxation's first steps, and DFT finished it. No distortion of lower symmetry was looked for, except any that an order of spins or orbitals brings, so the crystal may be unstable against one.", "The hull is built from a list of measured and predicted phases of these elements, in the same method. Most of those were relaxed by a learned potential and then loosely by DFT, which in a few left the potential's cell as it was.", "In our tests the cohesive energies of 22 transition metals missed by 0.4 eV per atom on average, and a compound carries its elements' errors in proportion.", "The states at the Fermi level are averaged over about 0.1 eV.", "A label such as Ti1 counts that element's sites, in the structure's order.", "The formation energy is relative to ω-Ti (lower in r²SCAN than its usual form), bcc Nb and ferromagnetic bcc Fe.", "Our list of phases has no other structure of this formula, so none was compared.", "r²SCAN puts the magnetic metals Cr, Fe and Co too low in energy beside many of their compounds, so one that has been made can seem unstable, most of all where that element is among its competing phases. In our tests, the formation energies of CoSb, Co₂P, Zr₂Co, HfCo₂, FeGe, FeSi and Cr₃Si lay about 0.1 to 0.2 eV per atom above measured ones, but those of Pt's alloys with Cr or Fe (CrPt₃, FePt, FePt₃ and Fe₃Pt) lay about as far below.", "r²SCAN can give a metal moments that are too large, or that the real one lacks, and can choose the wrong order."], "caution": "Some of these results are doubtful; see the notes after them.", "values": {"formation_energy_eV_per_atom": -0.026, "energy_above_hull_meV_per_atom": 66, "cohesive_energy_eV_per_atom": 5.06, "band_gap_eV": 0.0, "states_at_fermi_level_per_eV_per_atom": 1.04, "unenhanced_sommerfeld_coefficient_mJ_per_K2_per_mol_of_atoms": 2.44, "density_g_per_cm3": 6.18, "volume_Å3_per_atom": 15.71, "magnetic_order": "ferrimagnetic", "kind_of_order_is_decided_in_this_method": false, "net_moment_μB_per_formula_unit": 0.21, "dimensions_of_bonding": 3, "is_polar": false, "nearest_neighbours_Å": {"Ti–Fe": 2.53, "Ti–Nb": 2.81}, "neighbours": {"Ti1": "4 Fe (2 at 2.54 and 2 at 2.62 Å), 4 Nb (2 at 2.87 and 2 at 2.93 Å) and 5 Ti at 2.87 to 3.03 Å", "Ti2": "2 Fe at 2.53 Å, 8 Ti at 2.73 to 3.03 Å and 2 Nb at 2.81 Å", "Ti3": "2 Fe at 2.61 Å, 3 Nb (2 at 2.84 and 1 at 3.10 Å) and 8 Ti at 2.91 to 3.03 Å", "Nb": "9 Ti at 2.81 to 3.10 Å and 3 Nb at 3.03 Å", "Fe": "8 Ti at 2.53 to 2.62 Å [cube]"}, "shortest_distances_of_other_pairs_Å": {"Fe–Fe": 3.03, "Nb–Fe": 3.34}, "lowest_mixture_of_other_formulas": [{"formula": "TiFe", "space_group": "Pm-3m", "share_of_atoms": 0.4, "formation_energy_eV_per_atom": -0.228, "structure_is_from": "the Materials Project"}, {"formula": "Ti", "share_of_atoms": 0.4}, {"formula": "Nb", "share_of_atoms": 0.2}], "energy_above_that_mixture_meV_per_atom": 66}, "structure": {"cell": {"a": 15.701, "b": 3.028, "c": 6.779, "beta": 102.81}, "sites": [["Ti", "4i", 0.0023, 0, 0.2129], ["Ti", "4i", 0.1873, 0, 0.879], ["Ti", "4i", 0.199, 0, 0.3251], ["Nb", "4i", 0.401, 0, 0.4521], ["Fe", "4i", 0.401, 0, 0.9448]], "relaxed_in": "r²SCAN", "before_relaxation": {"source": "a calculated one from the Alexandria database", "space_group": "C2/m", "cell": {"a": 15.804, "b": 3.015, "c": 6.731, "beta": 102.46}, "sites": [["Ti", "4i", 0.0017, 0, 0.216], ["Ti", "4i", 0.1885, 0, 0.8784], ["Ti", "4i", 0.1984, 0, 0.3247], ["Nb", "4i", 0.4002, 0, 0.452], ["Fe", "4i", 0.4016, 0, 0.9452]]}}, "notes_on_the_results": {"notes": ["The magnetic order is undecided, since the lowest states are too close to rank with confidence."]}, "run_times": {"relaxation_and_ground_state": ["The learned potential PET-OMat, first guess at the structure, which DFT may not use (10 atoms): 7 s on 4 vCPUs (Intel Xeon).", "r²SCAN single point (10 atoms, 80 k-points, spin-polarised): 56 s on 4 vCPUs (Intel Xeon).", "r²SCAN single point, 4 runs (spin-polarised, light settings): from 49 s (10 atoms, 192 k-points) to 5.9 min (20 atoms, 120 k-points) on 16 vCPUs (Intel Xeon), summing to 14 min.", "r²SCAN relaxation, 4 runs (spin-polarised): from 26 s (10 atoms, 240 k-points, 7 steps) to 4.1 min (40 atoms, 75 k-points, 6 steps) on 16 vCPUs, summing to 7.7 min.", "r²SCAN single point (10 atoms, 240 k-points, light settings): 20 s on 4 vCPUs (Intel Xeon).", "r²SCAN single point, 23 runs (spin-polarised): from 11 s (10 atoms, 240 k-points, light settings) to 6.4 min (40 atoms, 196 k-points) on 16 vCPUs, summing to 22 min.", "r²SCAN single point with band energies (10 atoms, 784 k-points, bands at 414 k-points, spin-polarised): 63 s on 16 vCPUs (Intel Xeon).", "Together these used 12 vCPU-hours."]}}